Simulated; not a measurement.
{"material": "amorphous Si₀.₆Zn₀.₄O₀.₉₇N₀.₄₂ on GaN", "family": "amorphous insulators on GaN and silicon carbide", "design": {"channel": "GaN", "host": "Si", "guest": "Zn", "share": 0.4, "nitrogen": 0.3}, "what": "one cell of amorphous Si₀.₆Zn₀.₄O₀.₉₇N₀.₄₂", "formula": "Zn21N22O52Si32", "method": "Quenched from the melt with the learned potential PET-MAD, which also gave the vibrations, and relaxed with its cell in r²SCAN (our DFT code). The gap with vibrations is from one snapshot, so its difference from the gap at rest is noisy. A gap is at Γ. It passes over one filled level for every 20 anions, and up to as many empty ones that are spread over fewer than ten atoms. The optical permittivity is from r²SCAN in VASP.", "check_against_measurements": {"summary": "Barriers for holes were compared with 18 photoemission values from three groups, mostly of simple oxides on GaN. A change of insulator within one group's values was 0.63 eV off, against 1.03 eV for predicting no change, but among the metal oxides alone it was hardly better than predicting no change. Barriers for electrons failed the same check (1.6 eV off, no better than no change), and oxynitrides, the interface's own dipole and the other properties are unchecked.", "properties": {"barrier for holes": {"bar": "missed, with an error in a change of 0.63 eV, where 0.5 was allowed and predicting no change gives 1.03", "least_change_taken_as_resolved": "0.65 eV"}}, "failed": {"barrier for electrons": "an error in a change of 1.63 eV, against a bar of 0.50 and 1.60 for predicting no change"}}, "known_limit": "Against 12 measured cases on GaN and SiC, ten of this method's conduction edges were within about 0.8 eV, as often high as low. MgO's was about 3 eV too low, and that of an oxide of Al and Ti 1.5 eV too high. So a change in the barrier for electrons between insulators was no better than predicting none.", "caveats": ["By our own rule, a cell is partly crystallised if its cations' strongest Bragg peak is over half a perfect crystal's. Glassy ones have 0.15 to 0.4 of it, and some lie between.", "The hybrid's gaps of these glasses can miss those of real films by about 2 eV either way. Silica's is 9.9 eV against a measured 8.9 (Afanas'ev and Stesmans, 2000), and MgO's barriers on GaN are 2.3 eV for holes and 0.1 for electrons, against a measured 1.2 and 2.8 (Supardan and colleagues, 2019)."], "quench_ps": 14.7, "partly_crystallised": false, "density_g_cm3": 3.389, "optical_permittivity_zz": 3.037, "gap_ev": {"r2scan": 2.79, "hse06": 3.85, "dielectric_dependent_pbe0": 5.311, "dielectric_dependent_pbe0_with_vibrations": 5.219}, "cations": {"Si": {"anions_around": 4.062, "median_bond_angstrom": 1.662}, "Zn": {"anions_around": 3.286, "median_bond_angstrom": 1.956}}, "largest_force_left_ev_angstrom": 0.049, "structure_from_learned_potential": {"lattice_angstrom": [[11.936, 0.0, 0.0], [0.0, 11.936, 0.0], [0.0, 0.0, 11.936]], "sites_fractional": [["Zn", 0.5263, 0.268, 0.8587], ["O", 0.028, 0.6348, 0.2763], ["N", 0.201, 0.3281, 0.8193], ["O", 0.0991, 0.3026, 0.0227], ["N", 0.8522, 0.9231, 0.4821], ["O", 0.2625, 0.0456, 0.3931], ["O", 0.593, 0.1406, 0.6273], ["Zn", 0.4909, 0.8768, 0.5544], ["N", 0.5583, 0.8477, 0.4212], ["Zn", 0.3143, 0.2862, 0.7069], ["O", 0.2182, 0.0847, 0.6156], ["N", 0.3895, 0.2357, 0.5703], ["N", 0.183, 0.5665, 0.779], ["N", 0.0494, 0.1446, 0.867], ["Si", 0.9901, 0.0372, 0.9435], ["O", 0.0219, 0.8274, 0.167], ["Si", 0.2891, 0.9753, 0.675], ["Si", 0.8031, 0.3136, 0.5497], ["Zn", 0.4275, 0.4282, 0.0376], ["Zn", 0.6187, 0.2038, 0.3521], ["O", 0.9333, 0.2669, 0.1606], ["Zn", 0.5153, 0.9027, 0.8018], ["Zn", 0.4427, 0.9926, 0.1097], ["Si", 0.486, 0.7019, 0.9483], ["Si", 0.985, 0.955, 0.5191], ["Zn", 0.7724, 0.5484, 0.4032], ["Si", 0.1502, 0.2372, 0.9148], ["O", 0.7801, 0.0495, 0.6879], ["O", 0.4089, 0.1787, 0.7983], ["Si", 0.6214, 0.482, 0.9307], ["Si", 0.8963, 0.7876, 0.4514], ["Si", 0.9441, 0.7268, 0.2148], ["Zn", 0.8223, 0.3194, 0.2969], ["O", 0.3127, 0.3985, 0.4171], ["Zn", 0.314, 0.4726, 0.2575], ["Zn", 0.5942, 0.7115, 0.3613], ["Si", 0.871, 0.96, 0.7257], ["N", 0.6578, 0.1015, 0.0634], ["O", 0.4719, 0.7541, 0.8255], ["O", 0.476, 0.4568, 0.5564], ["Zn", 0.7133, 0.5973, 0.1603], ["N", 0.6456, 0.5778, 0.3042], ["Si", 0.4687, 0.116, 0.581], ["N", 0.8941, 0.0896, 0.0398], ["Zn", 0.5674, 0.4338, 0.2827], ["O", 0.9326, 0.1911, 0.334], ["Si", 0.9782, 0.3522, 0.0599], ["N", 0.5634, 0.3588, 0.9804], ["O", 0.513, 0.3159, 0.3914], ["N", 0.4307, 0.9848, 0.6531], ["Si", 0.0836, 0.6259, 0.8738], ["Si", 0.186, 0.1136, 0.4792], ["O", 0.5913, 0.7582, 0.0197], ["Si", 0.2609, 0.4576, 0.8355], ["Si", 0.091, 0.9418, 0.1449], ["N", 0.2529, 0.8177, 0.3905], ["O", 0.9909, 0.5384, 0.9131], ["N", 0.4206, 0.9562, 0.2596], ["O", 0.0456, 0.0536, 0.2096], ["Si", 0.0118, 0.4987, 0.2691], ["O", 0.8333, 0.6765, 0.4969], ["O", 0.8505, 0.8266, 0.7093], ["Si", 0.4293, 0.35, 0.4905], ["Si", 0.6081, 0.0569, 0.9357], ["O", 0.8937, 0.4627, 0.3269], ["O", 0.1575, 0.6696, 0.9819], ["O", 0.8719, 0.7811, 0.3162], ["O", 0.9866, 0.9922, 0.6542], ["Si", 0.1795, 0.3874, 0.4519], ["Si", 0.2876, 0.9352, 0.3125], ["Zn", 0.2363, 0.7045, 0.2835], ["O", 0.7623, 0.2684, 0.6716], ["O", 0.2573, 0.1583, 0.9634], ["O", 0.8617, 0.661, 0.1333], ["O", 0.676, 0.3103, 0.2319], ["Zn", 0.7713, 0.9939, 0.3719], ["O", 0.2293, 0.8695, 0.6164], ["O", 0.3705, 0.7067, 0.021], ["Si", 0.3487, 0.0934, 0.8868], ["O", 0.0873, 0.9679, 0.0128], ["Zn", 0.6307, 0.2623, 0.0895], ["O", 0.6461, 0.4786, 0.7977], ["O", 0.1963, 0.6629, 0.5557], ["Zn", 0.086, 0.1024, 0.7231], ["O", 0.3825, 0.4357, 0.7766], ["O", 0.7877, 0.449, 0.5448], ["O", 0.6315, 0.043, 0.3135], ["Zn", 0.8044, 0.2132, 0.9385], ["O", 0.1624, 0.4492, 0.5714], ["Si", 0.9012, 0.8018, 0.8395], ["O", 0.8779, 0.3477, 0.9713], ["N", 0.8006, 0.7436, 0.9158], ["Si", 0.138, 0.5683, 0.64], ["N", 0.4596, 0.038, 0.9587], ["O", 0.513, 0.5677, 0.9487], ["Si", 0.7019, 0.8286, 0.9701], ["O", 0.0095, 0.5944, 0.6518], ["O", 0.0092, 0.4604, 0.1392], ["N", 0.2509, 0.5941, 0.1816], ["O", 0.1141, 0.445, 0.3456], ["O", 0.7182, 0.5254, 0.0156], ["N", 0.1431, 0.2489, 0.4537], ["O", 0.2164, 0.9278, 0.1945], ["O", 0.8221, 0.0579, 0.2255], ["O", 0.4821, 0.0626, 0.4553], ["Si", 0.9374, 0.134, 0.194], ["Si", 0.6984, 0.1549, 0.7101], ["N", 0.0363, 0.8221, 0.4946], ["Si", 0.2657, 0.6196, 0.0449], ["Si", 0.5232, 0.9719, 0.3575], ["O", 0.7446, 0.2561, 0.4439], ["Si", 0.1773, 0.7907, 0.5119], ["O", 0.273, 0.0018, 0.8081], ["N", 0.6529, 0.933, 0.8843], ["N", 0.051, 0.0679, 0.4697], ["Zn", 0.8694, 0.5651, 0.6127], ["O", 0.4374, 0.4078, 0.1916], ["O", 0.289, 0.4963, 0.972], ["Zn", 0.523, 0.4781, 0.7016], ["N", 0.6622, 0.1652, 0.8476], ["Zn", 0.8582, 0.5996, 0.9691], ["Si", 0.7743, 0.0282, 0.0972], ["O", 0.9364, 0.2728, 0.5402], ["N", 0.9187, 0.9478, 0.8591], ["Si", 0.0044, 0.2012, 0.447], ["O", 0.7539, 0.8949, 0.0831], ["O", 0.0221, 0.7415, 0.8318]]}, "structure_after_r2scan": {"lattice_angstrom": [[12.024, -0.208, -0.375], [-0.208, 11.74, -0.172], [-0.375, -0.172, 11.862]], "sites_fractional": [["Zn", 0.5457, 0.2686, 0.8481], ["O", 0.0455, 0.6596, 0.2652], ["N", 0.1856, 0.326, 0.8123], ["O", 0.1066, 0.3116, 0.0278], ["N", 0.8608, 0.9256, 0.476], ["O", 0.2756, 0.059, 0.4019], ["O", 0.5769, 0.1591, 0.6452], ["Zn", 0.4172, 0.8529, 0.5172], ["N", 0.5412, 0.8362, 0.4262], ["Zn", 0.305, 0.2797, 0.7051], ["O", 0.2223, 0.0983, 0.6355], ["N", 0.369, 0.2172, 0.5507], ["N", 0.1731, 0.5725, 0.7818], ["N", 0.0447, 0.1473, 0.8692], ["Si", 0.9877, 0.0407, 0.9438], ["O", 0.9951, 0.8532, 0.1673], ["Si", 0.2834, 0.9861, 0.6884], ["Si", 0.8158, 0.2635, 0.5539], ["Zn", 0.4129, 0.4003, 0.0367], ["Zn", 0.6215, 0.1939, 0.3599], ["O", 0.946, 0.2802, 0.1692], ["Zn", 0.5114, 0.8928, 0.7744], ["Zn", 0.4411, 0.0072, 0.1208], ["Si", 0.4892, 0.6918, 0.938], ["Si", 0.9944, 0.9623, 0.5212], ["Zn", 0.7804, 0.6006, 0.343], ["Si", 0.1488, 0.2414, 0.9182], ["O", 0.7577, 0.031, 0.6836], ["O", 0.406, 0.1883, 0.8019], ["Si", 0.6102, 0.4637, 0.9361], ["Si", 0.8957, 0.7879, 0.4549], ["Si", 0.9419, 0.7362, 0.2093], ["Zn", 0.8351, 0.3421, 0.317], ["O", 0.3178, 0.3988, 0.4098], ["Zn", 0.3236, 0.4761, 0.2529], ["Zn", 0.5743, 0.7079, 0.3482], ["Si", 0.8666, 0.9588, 0.7147], ["N", 0.6692, 0.1, 0.0715], ["O", 0.4736, 0.7411, 0.8144], ["O", 0.4815, 0.4399, 0.5596], ["Zn", 0.688, 0.6247, 0.1279], ["N", 0.6333, 0.5857, 0.274], ["Si", 0.4646, 0.1053, 0.5789], ["N", 0.8991, 0.0923, 0.0455], ["Zn", 0.5692, 0.4277, 0.2784], ["O", 0.9395, 0.2095, 0.3466], ["Si", 0.9877, 0.3587, 0.0637], ["N", 0.5549, 0.3468, 0.9972], ["O", 0.5142, 0.3042, 0.39], ["N", 0.4181, 0.9777, 0.6433], ["Si", 0.0812, 0.6313, 0.8767], ["Si", 0.2203, 0.1369, 0.4979], ["O", 0.604, 0.7414, 0.0148], ["Si", 0.2475, 0.4595, 0.8321], ["Si", 0.0843, 0.9566, 0.152], ["N", 0.264, 0.8277, 0.4143], ["O", 0.9899, 0.5413, 0.9137], ["N", 0.4128, 0.9563, 0.2639], ["O", 0.0572, 0.0758, 0.2169], ["Si", 0.024, 0.5202, 0.2681], ["O", 0.8299, 0.6726, 0.4928], ["O", 0.852, 0.8216, 0.6958], ["Si", 0.4279, 0.3379, 0.4818], ["Si", 0.6048, 0.0562, 0.9445], ["O", 0.9059, 0.4949, 0.3251], ["O", 0.1643, 0.676, 0.986], ["O", 0.8687, 0.7637, 0.3167], ["O", 0.9772, 0.0107, 0.6538], ["Si", 0.19, 0.399, 0.4515], ["Si", 0.2873, 0.9454, 0.3234], ["Zn", 0.2429, 0.7141, 0.2911], ["O", 0.7776, 0.2513, 0.6821], ["O", 0.2627, 0.1749, 0.9673], ["O", 0.8578, 0.66, 0.1279], ["O", 0.6874, 0.3086, 0.2551], ["Zn", 0.7737, 0.0187, 0.3872], ["O", 0.2134, 0.8764, 0.6356], ["O", 0.3824, 0.7039, 0.0141], ["Si", 0.3533, 0.107, 0.8966], ["O", 0.0873, 0.9774, 0.0188], ["Zn", 0.634, 0.2573, 0.105], ["O", 0.6203, 0.4264, 0.8029], ["O", 0.1973, 0.6688, 0.5622], ["Zn", 0.0274, 0.1723, 0.7137], ["O", 0.3597, 0.4415, 0.7655], ["O", 0.8099, 0.3876, 0.5001], ["O", 0.6309, 0.0261, 0.3054], ["Zn", 0.8065, 0.2106, 0.9494], ["O", 0.1858, 0.4562, 0.5757], ["Si", 0.8967, 0.8006, 0.8306], ["O", 0.8837, 0.3497, 0.9737], ["N", 0.7966, 0.741, 0.9024], ["Si", 0.1378, 0.5704, 0.6384], ["N", 0.4632, 0.0607, 0.9762], ["O", 0.5097, 0.5558, 0.9336], ["Si", 0.7035, 0.8259, 0.9603], ["O", 0.0074, 0.574, 0.6245], ["O", 0.0218, 0.4745, 0.1396], ["N", 0.2713, 0.6057, 0.1848], ["O", 0.1212, 0.4662, 0.3522], ["O", 0.7175, 0.5197, 0.0053], ["N", 0.1511, 0.2603, 0.461], ["O", 0.2004, 0.9196, 0.2136], ["O", 0.8345, 0.0623, 0.2326], ["O", 0.5038, 0.0609, 0.4581], ["Si", 0.9439, 0.1462, 0.2005], ["Si", 0.6947, 0.1459, 0.7174], ["N", 0.0357, 0.8227, 0.4986], ["Si", 0.2747, 0.6232, 0.0451], ["Si", 0.5265, 0.9614, 0.3598], ["O", 0.751, 0.1724, 0.468], ["Si", 0.1727, 0.7969, 0.5236], ["O", 0.2853, 0.0004, 0.8237], ["N", 0.6332, 0.9272, 0.887], ["N", 0.0759, 0.0652, 0.4719], ["Zn", 0.8809, 0.5273, 0.5467], ["O", 0.4293, 0.3882, 0.1932], ["O", 0.2865, 0.4944, 0.9719], ["Zn", 0.5002, 0.4775, 0.7101], ["N", 0.6681, 0.1583, 0.8553], ["Zn", 0.8553, 0.5956, 0.962], ["Si", 0.7833, 0.0268, 0.1024], ["O", 0.9537, 0.2335, 0.5683], ["N", 0.9109, 0.9492, 0.8542], ["Si", 0.0234, 0.1932, 0.4546], ["O", 0.7611, 0.8918, 0.0774], ["O", 0.0179, 0.7437, 0.8307]]}, "run_times": ["r²SCAN and HSE06 on the channel's crystal in our DFT code (4 atoms): 11 s on 16 vCPUs (Intel Xeon).", "melt, quench and vibrations of the glass with PET-MAD, 6 runs (127 atoms): 2,992 to 5,861 s each on 4 vCPUs (AMD EPYC).", "r²SCAN relaxation of the glass in our DFT code, 6 runs (127 atoms): 244 to 773 s each on 16 vCPUs (AMD EPYC, Intel Xeon).", "levels of the glass in our DFT code, once with HSE06 and twice with dielectric-dependent PBE0, 6 runs (127 atoms): 293 to 656 s each on 16 vCPUs (AMD EPYC, Intel Xeon).", "melt and quench of the insulator on the channel with PET-MAD, 10 runs (312 atoms): 905 to 1,688 s each on 16 vCPUs (AMD EPYC, Intel Xeon).", "r²SCAN relaxation of the stack in our DFT code, 10 runs (402 atoms): 441 to 1,373 s each on 16 vCPUs (AMD EPYC, Intel Xeon)."]}